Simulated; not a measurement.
{"title": "Fe dissolved in RuTi", "series": ["Fe in intermetallic compounds, on a host atom's site", "Guests in RuTi, on the Ru site", "Guests in RuTi, on the Ti site"], "method": "Plane-wave PAW DFT in our DFT code, in a neutral periodic cell of the ideal crystal, of fixed size, at 0 K, with no zero-point energy or spin–orbit coupling. The learned potential PET-OMat-S 1.0 proposed starting structures, and gives none of the values. r²SCAN relaxed them with quicker settings: a 2×2×2 k-mesh, a smearing of 0.2 eV, coarser grids, larger cores for a host's late metals, and plane waves that fade out around 390 eV. r²SCAN's energies are single points at those structures, on a 5×5×5 mesh (interpolated from a coarser one) with that cutoff at 510 eV and a search for lower electronic and magnetic states, and are extrapolated from a smearing of 0.1 eV to none. PBEsol, RPBE and optB86b-vdW gave single points on the coarse mesh, with spin only where r²SCAN has moments and with those structures stretched to each one's own lattice, and take r²SCAN's correction for the mesh.", "definitions": "A solution energy is that of putting one guest atom in the crystal, and is positive where that costs energy. The guest comes from body-centred cubic Fe, whose atoms' moments, in μB, are 2.6 in r²SCAN, 2.1 in PBEsol, 2.2 in RPBE and 2.1 in optB86b-vdW. A removed host atom goes to a reservoir at either of two limits. Each is where the host meets that pure element (hexagonal close-packed Ru; hexagonal close-packed Ti) or, if that comes first, where the other element's vacancies cost nothing. Each method has its own limits, which are named as in r²SCAN. These are outer bounds, which ignore antisites, the host's other compounds and any that the guest would form. A relaxation volume is by how much the defect would swell a free crystal, from the cell's pressure. The strain energy is roughly what that swelling would take off the solution energy, and hasn't been taken off. A route's highest saddle includes the making of any vacancy, and so is its activation energy in equilibrium, along its easiest direction. Routes and sites that aren't listed aren't compared, and may be lower.", "known_errors": "These solution energies haven't been checked against measurements. In compounds, activation energies were on average 51% off the measured ones, and 9 of 10 were too high. That misses our mark for the values. In tests, a final mesh 1.6 times as dense moved 9 solution energies by 0.03 eV on average (0.9% of their size, and 0.06 eV at most). Cells of twice the size moved 15 solution energies by 0.05 eV on average (1.4% of their size, and 0.19 eV at most). VASP in our DFT code's place moved 9 solution energies by 0.01 eV on average (0.3% of their size, and 0.03 eV at most).", "doubts": ["Some of these results are doubtful; see the notes after them."], "host": {"name": "RuTi", "structure": "CsCl type", "space_group": "Pm-3m (221)", "r²SCAN lattice constants, Å": [3.066, 3.066, 3.066], "r²SCAN bulk modulus, GPa": 229, "supercell": "108 sites, at least 13.01 Å from their images", "formation energy, eV per atom": {"r²SCAN": -0.85, "PBEsol": -0.75, "RPBE": -0.74, "optB86b-vdW": -0.76}, "r²SCAN mean Bader charges, e": {"Ru": -1.45, "Ti": 1.45}, "r²SCAN chemical potentials, in eV from the pure elements'": {"Ru-rich": {"Ru": 0.0, "Ti": -1.7}, "Ti-rich": {"Ru": -1.7, "Ti": 0.0}}}, "sites": {"on the Ru site": {"solution energy, eV": {"against pure Ru": {"r²SCAN": 1.36, "PBEsol": 0.67, "RPBE": 0.82, "optB86b-vdW": 0.7}, "Ru-rich": {"r²SCAN": 1.36, "PBEsol": 0.67, "RPBE": 0.82, "optB86b-vdW": 0.7}, "Ti-rich": {"r²SCAN": -0.34, "PBEsol": -0.84, "RPBE": -0.67, "optB86b-vdW": -0.82}}, "agreement": "r²SCAN, PBEsol, RPBE and optB86b-vdW put its value against pure Ru from 0.67 to 1.36 eV, a spread of 51% of r²SCAN's value.", "in r²SCAN": {"guest's nearest atoms' distances, Å": {"Ti": [2.63, 2.63, 2.63, 2.63, 2.63, 2.63, 2.63, 2.63], "Ru": [3.05, 3.05, 3.05, 3.05, 3.05, 3.05]}, "guest's Bader charge, e": -0.96, "guest's Bader volume, Å³": 15.8, "guest's moment, μB": 0.67, "relaxation volume, Å³": -2.8, "those distances in the perfect crystal, Å": {"Ti": [2.66, 2.66, 2.66, 2.66, 2.66, 2.66, 2.66, 2.66], "Ru": [3.07, 3.07, 3.07, 3.07, 3.07, 3.07]}, "guest's distance from the site, Å": 0.0, "largest move of a host atom, Å": 0.03, "strain energy of the fixed cell, eV": 0.0, "atoms around the guest (x y z from it, Å)": "Ti 1.52 -1.52 1.52; Ti 1.52 1.52 -1.52; Ti -1.52 -1.52 1.52; Ti -1.52 -1.52 -1.52; Ti 1.52 -1.52 -1.52; Ti 1.52 1.52 1.52; Ti -1.52 1.52 -1.52; Ti -1.52 1.52 1.52; Ru 3.05 0.00 0.00; Ru -3.05 0.00 0.00; Ru 0.00 -3.05 0.00; Ru 0.00 0.00 -3.05; Ru 0.00 0.00 3.05; Ru 0.00 3.05 0.00"}}, "on the Ti site": {"solution energy, eV": {"against pure Ti": {"r²SCAN": 1.74, "PBEsol": 1.95, "RPBE": 1.72, "optB86b-vdW": 1.85}, "Ru-rich": {"r²SCAN": 0.04, "PBEsol": 0.44, "RPBE": 0.23, "optB86b-vdW": 0.33}, "Ti-rich": {"r²SCAN": 1.74, "PBEsol": 1.95, "RPBE": 1.72, "optB86b-vdW": 1.85}}, "agreement": "r²SCAN, PBEsol, RPBE and optB86b-vdW put its value against pure Ti from 1.72 to 1.95 eV, a spread of 13% of r²SCAN's value.", "in r²SCAN": {"guest's nearest atoms' distances, Å": {"Ru": [2.67, 2.67, 2.67, 2.67, 2.67, 2.67, 2.67, 2.67], "Ti": [3.02, 3.02, 3.02, 3.02, 3.02, 3.02]}, "guest's Bader charge, e": 0.48, "guest's Bader volume, Å³": 11.3, "guest's moment, μB": 3.4, "relaxation volume, Å³": -2.3, "those distances in the perfect crystal, Å": {"Ru": [2.66, 2.66, 2.66, 2.66, 2.66, 2.66, 2.66, 2.66], "Ti": [3.07, 3.07, 3.07, 3.07, 3.07, 3.07]}, "guest's distance from the site, Å": 0.0, "largest move of a host atom, Å": 0.05, "strain energy of the fixed cell, eV": 0.0, "atoms around the guest (x y z from it, Å)": "Ru -1.54 -1.54 -1.54; Ru -1.54 -1.54 1.54; Ru -1.54 1.54 -1.54; Ru 1.54 -1.54 -1.54; Ru -1.54 1.54 1.54; Ru 1.54 1.54 -1.54; Ru 1.54 -1.54 1.54; Ru 1.54 1.54 1.54; Ti -3.02 0.00 0.00; Ti 0.00 -3.02 0.00; Ti 0.00 3.02 0.00; Ti 0.00 0.00 -3.02; Ti 3.02 0.00 0.00; Ti 0.00 0.00 3.02"}}}, "compared": {"Ru-rich": {"lowest of these sites": {"r²SCAN": "Ti site", "PBEsol": "Ti site", "RPBE": "Ti site", "optB86b-vdW": "Ti site"}, "each route's highest saddle over the guest on its lowest site, eV": {"by Ru vacancies": {"r²SCAN": 8.42, "PBEsol": 7.1, "RPBE": 6.98, "optB86b-vdW": 7.07}, "by Ti vacancies": {"r²SCAN": 4.95, "PBEsol": 4.98, "RPBE": 4.48, "optB86b-vdW": 4.67}}, "lowest of these routes": {"r²SCAN": "by Ti vacancies", "PBEsol": "by Ti vacancies", "RPBE": "by Ti vacancies", "optB86b-vdW": "by Ti vacancies"}}, "Ti-rich": {"lowest of these sites": {"r²SCAN": "Ru site", "PBEsol": "Ru site", "RPBE": "Ru site", "optB86b-vdW": "Ru site"}, "each route's highest saddle over the guest on its lowest site, eV": {"by Ru vacancies": {"r²SCAN": 5.41, "PBEsol": 5.35, "RPBE": 4.91, "optB86b-vdW": 5.16}, "by Ti vacancies": {"r²SCAN": 8.72, "PBEsol": 9.27, "RPBE": 8.34, "optB86b-vdW": 8.87}}, "lowest of these routes": {"r²SCAN": "by Ru vacancies", "PBEsol": "by Ru vacancies", "RPBE": "by Ru vacancies", "optB86b-vdW": "by Ru vacancies"}}}, "notes_on_the_results": {"doubts": ["The route by Ru vacancies has doubts, which its own record lists.", "The route by Ti vacancies has doubts, which its own record lists."]}, "run_times": ["r²SCAN relaxation of the perfect supercell, in our DFT code (108 atoms): 68 s on 16 vCPUs (AMD EPYC).", "r²SCAN single points at the full cutoff, on the fine mesh with a search for lower electronic states, and on the coarse mesh, in our DFT code (108 atoms): 688 s on 32 vCPUs (AMD EPYC).", "single points in PBEsol, RPBE, optB86b-vdW, in our DFT code (108 atoms): 341 s on 8 vCPUs (Intel Xeon).", "relaxations of a reference crystal or molecule in each functional, in our DFT code, 8 runs (2 atoms): 7 to 21 s each on 8 vCPUs (AMD EPYC).", "a search for single sites' forms with the learned potential PET-OMat-S 1.0, which only proposes structures, 2 runs (108 atoms): 41 to 43 s each on 4 vCPUs (AMD EPYC).", "r²SCAN relaxations of one site, in our DFT code, 2 runs (108 atoms): 419 to 578 s each on 8 vCPUs (AMD EPYC 9755, Intel Xeon 6975P-C).", "r²SCAN single points at the full cutoff, on the fine mesh with a search for lower electronic states, and on the coarse mesh, in our DFT code, 2 runs (108 atoms): 46 to 64 s each on one H100.", "single points in PBEsol, RPBE, optB86b-vdW, in our DFT code, 2 runs (108 atoms): 29 to 33 s each on one H100."]}